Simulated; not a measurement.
{"molecule": "BH3(PMe3)", "what": "The cross section and rate for the ionisation of trihydrido(trimethylphosphine)boron by electrons, with its polarisability, in the gas", "formula": "C3H12BP", "ligands": {"PMe3": "trimethylphosphine"}, "about": "Each species is calculated as one molecule in vacuum, in its lowest form found. Molecules are chosen to fill series, and some have never been made.", "series": ["The ions of MH3(PMe3), in the gas", "The ions of B(PMe3)X3, in the gas", "The ions of BH3L (L neutral), in the gas"], "method": {"structure": "The lowest form found of the neutral, a singlet, from starts that the learned potential OrbMol-v2 proposed. It was relaxed in ωB97X-D3(BJ), in PySCF.", "cross_section": "The binary-encounter-Bethe (BEB) model of Kim and Rudd (Phys. Rev. A 50, 3954), a formula with no fitted constant, on the binding and kinetic energies of Hartree–Fock orbitals from PySCF 2.15.1. Those are in def2-TZVP. The level with the largest share (97%) of the orbital that ωB97X-D3(BJ)'s ion lacks is moved to ωB97M-V's vertical ionisation energy, as is any that lies above that, and the others keep Hartree–Fock's energies, which are often too deep. The rates depend strongly on those levels, so they're rougher than the peak. It's the total over all the ions that a collision gives, but leaves out excitation followed by autoionisation. Orbitals of like energies are listed together. Atoms beyond Ne have that basis uncontracted, and SBKJC core potentials, after Huo and Kim (Chem. Phys. Lett. 319, 576). Ionisation from those cores is left out.", "on_G₀W₀'s_levels": "The same sum, on ωB97X-D3(BJ)'s orbitals in that basis, with their binding energies from PySCF's G₀W₀ (density-fitted, by analytic continuation), and with no level moved. Each estimates a band of the photoelectron spectrum, without spin–orbit coupling, though beyond about 20 eV a real band often breaks up into satellites. Levels that DFT puts deeper than 40 eV only keep DFT's energies, and are marked so. A level's make-up is Löwdin's, in the free atoms' orbitals.", "dipole_and_polarisability": "ωB97M-V without its VV10 term, in PySCF, with all electrons in x2c-TZVPPall and diffuse functions. The polarisability is the electronic part alone, from the dipole in small static fields."}, "checks_against_measurements": ["On 13 measured peak cross sections of main-group molecules (etchants, CO2 and halides of Si, Ga, Ge and Sn), BEB on Hartree–Fock's levels is off by a mean of 1.54 Å² (20.6%), and it misses the limits that were set beforehand (20% in values, 50% in their differences, and 85% of those with the right sign). Its mean signed error is -9.8%, and its largest is 3.71 Å². Its differences between related molecules are 38% off, and 10 of the 11 that are clearly not zero have the right sign. On those 13, BEB on G₀W₀'s levels is off by 22.7%, and misses the limits too. On 7 more (alcohols, oxides of nitrogen and C2H2), which are too few to judge, the two are off by 12.5% and 20.6%, or 16.1% and 19.5% with a rough value for SiMe4.", "The rates, and the cross sections away from the peak, aren't checked.", "On 240 measured photoelectron bands up to 20 eV, of 50 small closed-shell molecules with no metal (matched in order), G₀W₀ is off by a mean of 0.24 eV (1.6%) and at most 1.0 eV, which passes the limit of 3% that was set beforehand. On 58 measured first bands of closed shells, many with heavy atoms, G₀W₀ is off by a mean of 0.15 eV (1.3%) and at most 0.5 eV, which passes the limit of 3% that was set beforehand. Radicals' aren't checked.", "On 16 measured polarisabilities (of hydrides, halides, three metallocenes and OsO4), ωB97M-V is off by a mean of 0.31 Å³ (3.6%), which passes the limit of 6% that was set beforehand, as do its trends. It had no case like this one, so this counts as unchecked."], "vertical_ionisation_energy_eV": {"ωB97M-V": 9.97, "PBE0-D3(BJ)": 9.77, "r²SCAN-D4": 9.65, "B2GP-PLYP-D3(BJ)": 9.94, "CCSD(T)": 10.08}, "Hartree–Fock_orbitals_[binding_eV,kinetic_eV,electrons]": [[10.7, 22.7, 2, "moved to the ionisation energy"], [11.2, 19.4, 4], [13.6, 28.5, 4], [15.2, 27.6, 2], [15.8, 26.2, 4], [16.5, 24.1, 6], [18.0, 22.1, 2], [21.2, 21.9, 2], [26.2, 33.6, 4], [28.9, 24.2, 2], [204.1, 296.5, 2], [306.0, 435.9, 6]], "BEB_cross_section_Å²": {"10 eV": 0.00438, "12 eV": 0.528, "15 eV": 1.95, "20 eV": 5.29, "30 eV": 10.4, "50 eV": 14.3, "70 eV": 15.0, "100 eV": 14.4, "200 eV": 11.1, "500 eV": 6.39, "1000 eV": 3.84}, "its_peak": {"eV": 70, "Å²": 15.0}, "BEB_rate_coefficient_for_Maxwellian_electrons_m³_per_s": {"kT = 2 eV": {"value": 3.1e-16, "with_the_methods'_highest_and_lowest_ionisation_energies": [3e-16, 3.5e-16]}, "kT = 3 eV": {"value": 2.7e-15, "with_the_methods'_highest_and_lowest_ionisation_energies": [2.7e-15, 2.9e-15]}, "kT = 5 eV": {"value": 1.9e-14, "with_the_methods'_highest_and_lowest_ionisation_energies": [1.9e-14, 2e-14]}, "kT = 10 eV": {"value": 1e-13, "with_the_methods'_highest_and_lowest_ionisation_energies": [1e-13, 1e-13]}}, "on_G₀W₀'s_levels": {"G₀W₀_levels_[binding_eV,kinetic_eV,electrons,make-up]": [[10.2, 23.0, 2, "30% P 3p, 30% B 2p"], [10.6, 19.9, 4, "46% H 1s, 43% B 2p"], [12.8, 29.1, 4, "58% C 2p"], [14.4, 28.3, 2, "59% C 2p, 39% H 1s"], [14.9, 26.6, 4, "59% C 2p, 36% H 1s"], [15.2, 25.0, 2, "42% H 1s, 38% C 2p"], [15.6, 24.1, 4, "57% C 2p, 29% H 1s"], [16.5, 22.3, 2, "34% C 2p, 28% H 1s"], [19.1, 23.0, 2, "25% C 2p, 23% H 1s"], [23.2, 34.4, 4, "52% C 2s, 35% H 1s"], [25.1, 23.8, 2, "39% C 2s, 24% P 3s"], [183.8, 296.2, 2, "99% B 1s", "DFT's"], [280.0, 435.5, 6, "99% C 1s", "DFT's"]], "BEB_cross_section_Å²": {"12 eV": 0.679, "15 eV": 2.36, "20 eV": 6.36, "30 eV": 11.9, "50 eV": 16.0, "70 eV": 16.6, "100 eV": 15.8, "200 eV": 12.1, "500 eV": 6.9, "1000 eV": 4.14}, "its_peak": {"eV": 68, "Å²": 16.6}, "BEB_rate_coefficient_for_Maxwellian_electrons_m³_per_s": {"kT = 2 eV": 3.8e-16, "kT = 3 eV": 3.3e-15, "kT = 5 eV": 2.3e-14, "kT = 10 eV": 1.2e-13}, "agreement": "Its first level, at 10.22 eV, is 3% above ωB97M-V's vertical ionisation energy. Its peak is 11% above that on Hartree–Fock's levels, and its rate at kT = 3 eV is 22% above theirs."}, "in_ωB97M-V": {"dipole_moment_D": 5.22, "mean_polarisability_Å³": 12.4}, "atoms_in_ωB97X-D3(BJ)_Å": "B 0.000 0.000 0.000; H 0.748 0.329 -0.903; H -1.046 -0.486 -0.390; H -0.153 0.866 0.843; C -0.026 -2.084 2.302; P 0.897 -1.412 0.897; C 1.245 -2.841 -0.158; C 2.504 -0.937 1.581; H 0.521 -2.899 2.799; H -0.214 -1.275 3.022; H -0.996 -2.457 1.944; H 0.295 -3.226 -0.557; H 1.865 -2.514 -1.004; H 1.764 -3.640 0.393; H 3.146 -0.578 0.763; H 2.357 -0.109 2.290; H 2.996 -1.777 2.094", "run_times": ["ωB97X-D3(BJ) relaxations of a neutral species, with its vibrations, and its single points in four functionals and with spin–orbit coupling, and its ions at that structure, its Hartree–Fock orbitals and its dipole in small fields, in PySCF (17 atoms): 601 s on 4 vCPUs (AMD EPYC).", "ωB97X-D3(BJ) single points of a neutral and its cation, with the neutral's Hartree–Fock orbitals and G0W0 levels, in PySCF (17 atoms): 70 s on 4 vCPUs (Intel Xeon)."]}